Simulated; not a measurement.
{"formula": "BaTa2O6", "space_group": "P-31m", "property": "point defect", "of": {"defect": "W on Ta's site"}, "method": {"name": "HSE06 supercell at one k-point, with the atoms held where r²SCAN left them after a search in PBEsol, and corrected for its size", "program": "VASP 6.6.1, with our DFT code for the band gap and the permittivities, and pydefect 0.10.1 for the correction"}, "notes": ["Charges from +1 to −3 were calculated, in a supercell of 72 atoms whose images lie 10.7 Å apart. There, at one mean-value k-point, away from Γ, VASP relaxed 17 defect structures with PBEsol, and then, with r²SCAN, the best at each charge that the defect held. A relaxation stops, often at its first step in the second functional, once it is predicted to gain under 4 meV more in the first or 8 meV in the second, and that gain is counted. One that runs out of steps may have up to 50 meV left. The size correction (after Kumagai and Oba) uses a static permittivity of 9.5 to 18.3 by axis.", "Where W has a partly filled d or f shell, its levels are less sure, since its structures and spins come from semilocal functionals, and a hybrid too can misplace such a shell.", "Only the nearest neighbours are listed, so longer bonds may be left out.", "The remaining notes are on the crystal's structure and ground state.", "In a wide-gap oxide of Ti, V, Nb, Ta, Mo or W, the gap in r²SCAN is typically 0 to 15% below the measured edge of absorption, by our tests."], "caution": "Some of these results are doubtful; see the notes after them.", "structure": {"cell": {"a": 5.351, "c": 5.679}, "sites": [["Ba", "1a", 0, 0, 0], ["Ta", "2d", "1/3", "2/3", 0.5], ["O", "6k", 0.3953, 0, 0.303]], "relaxed_in": "r²SCAN", "starting_structure": "a calculated one from the Alexandria database"}, "values": {"host_band_gap_eV": 5.93, "stable_charges": [1, 0, -1, -2], "transition_levels": [{"charges": "+1/0", "above_valence_band_eV": 3.69, "below_conduction_band_eV": 2.24}, {"charges": "0/-1", "above_valence_band_eV": 4.52, "below_conduction_band_eV": 1.42}, {"charges": "-1/-2", "above_valence_band_eV": 5.21, "below_conduction_band_eV": 0.72}]}, "ground_state": {"method": "r²SCAN", "program": "our DFT code", "energy_above_hull_meV_per_atom": 17, "magnetic_order": "none"}, "notes_on_the_results": {"notes": ["VASP then ran HSE06 on five of the defect's structures and on the perfect cell, with the atoms held. Those are the states that were stable in r²SCAN or might become so, with any other spin that lay lowest in PBEsol but that neither of the two could hold, and the hybrid hasn't tested any other charge. The valence-band top is the perfect cell's highest level, moved by r²SCAN's step from its k-point to the true top, and the gap of 5.9 eV is HSE06's by our DFT code. These values leave out spin–orbit coupling, which narrows the ground state's gap by 0.05 eV.", "As the Fermi level rises through the gap, the defect's charge goes from +1 to 0, then −1, then −2. (+1/0) lies 3.69 eV above the valence-band top and 2.24 eV below the conduction-band bottom. (0/−1) lies 4.52 eV above the valence-band top and 1.42 eV below the conduction-band bottom. (−1/−2) lies 5.21 eV above the valence-band top and 0.72 eV below the conduction-band bottom.", "Counting from the valence-band top, the study from r²SCAN's energies, in the same gap, has (+1/0) at 3.85 eV; (0/−1) at 4.37 eV; (−1/−2) at 5.22 eV; (−2/−3) at 5.88 eV.", "At a charge of +1, it has 6 O at 1.93 Å, where Ta had 6 O at 1.99 Å. At a charge of 0, with one unpaired electron and 84% of the atoms' spin on one W, it has 6 O at 1.91 to 2.03 Å, where Ta had 6 O at 1.99 Å. At a charge of −1, it has 6 O at 1.87 to 2.12 Å, where Ta had 6 O at 1.99 Å. At a charge of −2, with one unpaired electron and 70% of the atoms' spin on one W, it has 6 O at 1.99 to 2.15 Å, where Ta had 6 O at 1.99 Å.", "At a charge of −3, HSE06 leaves a force of 0.8 eV/Å, net of any in the perfect cell, on an atom of a localised state that misses being stable by 0.18 eV, so that state might gain up to some tenths of an eV by relaxing.", "In the study in r²SCAN, the last electron at a charge of −2 is bound hardly more deeply, if at all, than one that traps itself in the perfect crystal, which gains 0.99 eV with its self-interaction avoided. So it may belong or pass to the host, and that charge may not be stable. In such a compound of Ta, HSE06's gap may be too wide as well as too narrow, and the levels' depths err with it.", "The remaining notes are on the crystal's structure and ground state.", "The crystal lies 17 meV per atom above another structure of this formula, one built by analogy with a form of BaNb₂O₆, in space group Pbam."], "on_the_method": {"known_error": "Twenty donors' levels were 0.13 eV from measured ones on average, but the eight deeper than 0.1 eV were 0.3 off and the worst 1.2."}}, "run_times": {"this_property": ["Our DFT code, r²SCAN single point (9 atoms, 81 k-points): 4 s on 4 vCPUs (AMD EPYC 9R45).", "Our DFT code, HSE06 single point with band energies (9 atoms, 4×4×4 k-mesh, bands at 5 k-points): 67 s on 16 vCPUs (Intel Xeon).", "Our DFT code, r²SCAN single point with band energies (9 atoms, 180 k-points, bands at 4 k-points): 8 s on 4 vCPUs (Intel Xeon 6975P-C).", "Our DFT code, r²SCAN DFPT Γ-point phonons, permittivity and Born charges with their ground state (9 atoms, 81 k-points, further k-points of its own for the field's response): 13 s on 16 vCPUs (AMD EPYC).", "pydefect, finite-size charge corrections, 22 runs: 2 to 3 s each on 4 vCPUs (AMD EPYC), summing to 53 s.", "Its runs, timed or not, include those on the perfect crystal, and the semilocal search for the defect's structures."]}}